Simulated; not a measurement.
{"formula": "HfMoAl", "space_group": "Amm2", "property": "electric field gradients and quadrupole couplings", "method": {"name": "r²SCAN", "program": "dft", "known_error": "In our tests on 74 crystals, 83 quadrupole couplings of various elements lay typically 10% from the measured ones, and within 25% four times in five, though small ones can be far off."}, "notes": ["The gradients are for atoms at rest. Vzz is the tensor's principal value of largest size. A coupling is the size of eQVzz/h, for the isotope's tabulated quadrupole moment Q (Stone, IAEA, INDC(NDS)-0833, 2021). A site's number counts its element's sites in the structure's order.", "Spin–orbit coupling is left out, which can move the gradients at and beside Hf. In our tests it moved some heavy elements' by next to nothing, and Bi's in Bi₂Se₃ by over half."], "structure": {"cell": {"a": 8.714, "b": 5.263, "c": 9.166}, "sites": [["Hf", "4c", 0.185, 0, 0], ["Hf", "4c", 0.3142, 0, 0.3359], ["Mo", "2a", 0, 0, 0.5011], ["Mo", "2b", 0.5, 0, 0.8397], ["Mo", "4d", 0, 0.2423, 0.2575], ["Al", "4c", 0.2508, 0, 0.6745], ["Al", "4e", 0.5, 0.2449, 0.0847]], "relaxed_in": "r²SCAN", "starting_structure": "a calculated one from the Materials Project"}, "values": {"sites": {"Hf1": {"Vzz_1e21_V_per_m2": -8.63, "asymmetry": 0.35, "isotope": "177Hf", "quadrupole_coupling_size_MHz": 703, "highest_NQR_line_MHz": 149}, "Hf2": {"Vzz_1e21_V_per_m2": 17.5, "asymmetry": 0.25, "isotope": "177Hf", "quadrupole_coupling_size_MHz": 1428, "highest_NQR_line_MHz": 304}, "Mo1": {"Vzz_1e21_V_per_m2": 3.65, "asymmetry": 0.64, "isotope": "95Mo", "quadrupole_coupling_size_MHz": 1.94, "highest_NQR_line_MHz": 0.546}, "Mo2": {"Vzz_1e21_V_per_m2": 3.14, "asymmetry": 0.28, "isotope": "95Mo", "quadrupole_coupling_size_MHz": 1.67, "highest_NQR_line_MHz": 0.493}, "Mo3": {"Vzz_1e21_V_per_m2": 2.55, "asymmetry": 0.29, "isotope": "95Mo", "quadrupole_coupling_size_MHz": 1.36, "highest_NQR_line_MHz": 0.401}, "Al1": {"Vzz_1e21_V_per_m2": -2.04, "asymmetry": 0.09, "Vzz_axis": "towards a neighbouring Mo", "isotope": "27Al", "quadrupole_coupling_size_MHz": 7.23, "highest_NQR_line_MHz": 2.17}, "Al2": {"Vzz_1e21_V_per_m2": -3.03, "asymmetry": 0.03, "Vzz_axis": "towards a neighbouring Mo", "isotope": "27Al", "quadrupole_coupling_size_MHz": 10.8, "highest_NQR_line_MHz": 3.23}}}, "ground_state": {"method": "r²SCAN", "program": "dft", "energy_above_hull_meV_per_atom": 11, "magnetic_order": "none"}, "notes_on_the_results": {"notes": ["By Löwdin's projections, Al1's p orbital along the axis of Vzz holds 0.84 electrons, and the two across it 0.80 each on average; Al2's p orbital along the axis of Vzz holds 0.90 electrons, and the two across it 0.77 each on average. These counts move charge from anions to cations, so they compare only between sites with like neighbours, and to about 0.03 electron. In our tests an imbalance of under 0.2 electron followed the gradient poorly.", "At Hf1, Hf2, Mo1, Mo2 and Mo3, a coarser mesh of k-points may change the gradient by up to a quarter, or by 0.04 × 10²¹ V/m² where it is small."]}, "run_times": {"this_property": ["r²SCAN single point with electric field gradients, 2 runs (12 atoms): 12 s (480 k-points) and 29 s (1,008 k-points) on 16 vCPUs (AMD EPYC).", "r²SCAN single point (12 atoms, 480 k-points): 30 s on 16 vCPUs (Intel Xeon).", "Together these used 19 vCPU-minutes."]}}